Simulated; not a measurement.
{"formula": "Pb2BiAuTe2S3", "space_group": "Pmmn", "property": "Mössbauer parameters", "of": {"nucleus": "197Au"}, "method": {"name": "r²SCAN+rVV10", "program": "dft", "known_error": "Those of linear gold(I) were 11 to 38% too small, and those of square-planar gold(III) up to 1.9 mm/s off, most of all where the measured one is near zero."}, "notes": ["Spin–orbit coupling is left out, which can move the gradients at and beside Pb, Bi, Au and Te. In our tests it moved some heavy elements' by next to nothing, and Bi's in Bi₂Se₃ by over half.", "The line was fitted to shifts from −1.47 to +2.45 mm/s, so one outside that range may be further off."], "caution": "The crystal's structure or ground state is in some doubt; see the notes after the results.", "values": {"sites": {"Au": {"isomer_shift_mm_per_s": null, "quadrupole_splitting_mm_per_s": 3.2, "Vzz_1e21_V_per_m2": 29.5, "asymmetry": 0.37, "Vzz_axis": "along c"}}}, "structure": {"origin_choice": 2, "cell": {"a": 4.087, "b": 12.363, "c": 9.434}, "sites": [["Pb", "4e", 0.25, 0.5783, 0.1841], ["Bi", "2a", 0.25, 0.25, 0.1401], ["Au", "2b", 0.25, 0.75, 0.5062], ["Te", "4e", 0.25, 0.1093, 0.4888], ["S", "2a", 0.25, 0.25, 0.8635], ["S", "4e", 0.25, 0.5919, 0.8871]], "relaxed_in": "r²SCAN+rVV10", "starting_structure": "a measured one from the Crystallography Open Database"}, "ground_state": {"method": "r²SCAN+rVV10", "program": "dft", "energy_above_hull_meV_per_atom": 0, "magnetic_order": "none"}, "notes_on_the_results": {"notes": ["The parameters are for atoms at rest. Velocities are for the γ ray of 77.3 keV. The splitting has the sign of eQVzz, for the ground level's tabulated quadrupole moment Q of +547 mb (Stone, IAEA, INDC(NDS)-0833, 2021).", "At Au the isomer shift comes out as +2.47 mm/s.", "By Löwdin's projections in the DFT code, Au's d orbitals hold 9.60 electrons, and dxy + dx²−y² − (dxz + dyz)/2 − dz² is −0.25, with z along the axis of Vzz. These counts move charge from anions to cations, so they compare only between sites with like neighbours, and to about 0.03 electron. A positive imbalance makes Vzz more positive, but uneven p orbitals, which aren't counted, often outweigh it.", "The isomer shift is against a source in Pt, from the density at the nucleus by a straight line that is fitted to the measured shifts of 12 sites. It misses those by nearly a fifth of their range, so the shift isn't given as a value.", "The remaining notes are on the crystal's structure and ground state.", "Learned potentials relaxed some other structures of this formula and put them higher, and DFT didn't calculate them, so one may still be lower."]}, "run_times": {"this_property": ["r²SCAN+rVV10 single point with electric field gradients (18 atoms, 400 k-points): 1.7 min on 4 vCPUs (Intel Xeon).", "r²SCAN+rVV10 single point with electric field gradients on a coarser k-mesh as a check (18 atoms, 192 k-points): 42 s on 4 vCPUs (Intel Xeon).", "r²SCAN+rVV10 single point (18 atoms, 192 k-points): 32 s on 16 vCPUs (AMD EPYC).", "Together these used 18 vCPU-minutes."]}}